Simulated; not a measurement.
{"title": "H₂O breaking the Ge–Ge chain bond of (*Ge)(*GeH)Ge(OH)₂, with NH₃ as the proton's relay, on Ge(110), with one H on each top Ge atom (after 1 H₂O)", "sort": "cleavage of a chain bond", "process": "chemical etching, by neutral molecules or atoms in a vacuum, with no ions, light or solvent", "equation": "(*Ge)(*GeH)Ge(OH)₂ + H₂O(g) + NH₃(g) → (*Ge)Ge(OH)₃ + *GeH₂ + NH₃(g)", "notation": "A star marks an atom that is bound to the rest of the solid, a dot a dangling bond, and (g) one molecule or atom in the gas.", "surface": "Ge(110), with one H on each top Ge atom. On the reacting Ge atom, OH took the place of H. The surface had already been through (*Ge)(*GeH)₂Ge(OH) + H₂O(g) → (*Ge)(*GeH)Ge(OH)₂ + *GeH₂. Each earlier step gave the lowest such product that a search found, whatever its barrier.", "molecules": ["H₂O, water", "NH₃, ammonia"], "series": [{"series": "A molecule breaks one of a surface atom's bonds (the etchant: H₂O; the surface: Ge(110), with one H on each top Ge atom; the site: 1; the bond: to *GeH (a chain bond); the atom's end groups: (OH)₂; the atom's bonds to the solid: 2; the earlier steps: 1 × H₂O)", "what_changes": "the proton's relay", "here": "NH₃"}, {"series": "A molecule breaks one of a surface atom's bonds (the etchant: H₂O; the proton's relay: NH₃; the surface: Ge(110), with one H on each top Ge atom; the site: 1; the atom's end groups: (OH)₂; the atom's bonds to the solid: 2; the earlier steps: 1 × H₂O; the kind of bond: one to the solid)", "what_changes": "the bond", "here": "to *GeH (a chain bond)"}, {"series": "A molecule breaks one of a surface atom's bonds (the etchant: H₂O; the proton's relay: NH₃; the atom's end groups: (OH)₂; the atom's bonds to the solid: 2; the earlier steps: 1 × H₂O; the kind of bond: one to the solid)", "what_changes": "the surface and its site, and where an atom has unlike bonds the one that breaks", "here": "Ge(110), with one H on each top Ge atom; site 1; (*Ge)(*GeH)Ge(OH)₂; bond to *GeH (a chain bond)"}, {"series": "A molecule breaks one of a surface atom's bonds (the etchant: H₂O; the proton's relay: NH₃; the surface: Ge(110), with one H on each top Ge atom; the site: 1; the atom's end groups at first: (OH); the kind of bond: one to the solid; the earlier steps' gas: H₂O)", "what_changes": "the number of earlier steps on that atom, and where an atom has unlike bonds the one that breaks", "here": "1, (*Ge)(*GeH)Ge(OH)₂, bond to *GeH (a chain bond)"}], "method": {"slab": "The slab was cut from the bulk crystal, with 5 atomic layers and an H-capped back. The lowest layer and its H are held. For this record DFT relaxed all but the 24 held atoms of the slab's 88 (Ge₆₀H₂₆O₂), in a periodic cell of 12.00 by 11.31 Å at 90° (1.36 nm²) that is 27.5 Å high. The cell's sides and the held atoms' places were set beforehand, with our DFT code, another plane-wave PAW code.", "dft": "Plane-wave PAW DFT in VASP 6.6.1, with a cutoff of 500 eV, a 2×2 mesh of k-points shifted from Γ by 0.5 and 0.5 of a step, Gaussian smearing of 0.01 eV and a dipole correction. Each gas is one molecule in a box, at the same cutoff. The PAW datasets are VASP's Ge_GW, Ge_d, H_GW, N_GW_new and O_GW_new, whose projectors are applied in real space on slabs. Of an element's two, the one with the d shell as valence is for its atoms in the bonds that the search named, those that leave, those bound to N, O or F before the step, and a gas's. Structures were converged on r²SCAN+rVV10's own forces, to 0.045 eV/Å unless a doubt says otherwise, by our optimiser, in which a learned potential only chooses the next point. Each energy is then a single point from a fresh start, with its total moment held at a whole number. Where a closed shell on a slab had orbitals that polarise easily, or a narrow gap, a start with opposed moments was tried too, and a triplet if that won, if the gap was narrow or, in r²SCAN+rVV10, if one atom had filled and empty levels close together. A molecule with a small gap was tried at other total moments. Other methods began from r²SCAN+rVV10's moments, and on a slab kept an open shell's total. The lowest state is given, and that search can miss a lower one. The values in HSE06-D3(BJ), rev-vdW-DF2 and RPBE are such single points on r²SCAN+rVV10's structures, and not those methods' own minima or saddles. RPBE has no dispersion term, so can put a state that dispersion binds, as it does a large adsorbed molecule, far too high. Short launches in RPBE start each run, seed its spins, and print the charges of r²SCAN+rVV10's orbitals, which they then hold still. Their energies and forces, of which VASP can warn, aren't used. HSE06's exact exchange is on VASP's coarser grid (PRECFOCK = Fast), which by an estimate puts about 1% of such cases off by 0.02 to 0.05 eV, or over 10% of a small value.", "search": "Paths were searched with the potential PET-MAD (PET-MAD-S 1.6, learned from r²SCAN without spin), with D3(BJ) added. From 1 choice of reacting atoms it relaxed 179 poses with the bonds half made, tried to climb from 31 of them to saddles, and drove the bonds from 42 other starts, and found 1 path. 3 of the lowest paths were then tried in DFT. The record gives one that runs downhill from the gas if there is one, and otherwise the lowest, preferring those without side reactions. Each saddle has a negative curvature in DFT, and was followed down on both sides. A lower path, or another reaction altogether, may exist. Any barrier between the gas and the path's start wasn't searched for in DFT. Beside those counts, a second search from 37 new starts, with another learned potential, offered DFT two further paths. The path that is given came from it. The lowest product was also sought by a second search, from new starts. Adsorbed forms were then sought again, by 236 relaxations on PET-MAD, this time also keeping those in which a proton passes to a base. DFT relaxed none of the new forms.", "clusters": "A value “on a cluster” is the slab's in HSE06-D3(BJ), plus the named method's less HSE06-D3(BJ)'s on H17Ge5NO3, which is cut from each structure around the reacting atoms, with H on its 8 cut bonds. A gas is its own cluster. Those runs are PySCF's, all-electron and scalar-relativistic (X2C), with density fitting and no counterpoise correction. The functionals are in x2c-TZVPPall with added diffuse functions, and the VV10 and rVV10 terms are evaluated on densities that were converged without them. Whatever the cluster leaves out, such as most of a molecule's binding by dispersion, stays the hybrid's. As a test of the cut, the change from r²SCAN+rVV10 to HSE06-D3(BJ) in the barrier differs by 0.05 eV between cluster and slab, or 3% of that value. In six steps of deposition, ωB97M-V's values on a cluster lay a mean 0.07 eV (6%) from its values on the whole slab in our DFT code, mostly binding more, and 0.19 eV (25%) for one adsorption.", "zero_point_terms": "They are harmonic, from the vibrations of 18 atoms at and around the reacting bonds, with all the others held. DFT's are from central differences of 0.03 Å, which soften the turning of an X–H, so that a free H₂'s or HF's reads up to about 200i cm⁻¹. "}, "known_errors": ["Where 17 saddles from the same search were set against experiments, mostly for small molecules on silicon and metals, r²SCAN+rVV10's energy from the gas was off by 0.38 eV on average (70% of their mean size), and too low in 16. Against seven measured activation energies of eliminations from silanes, halodisilanes and germanes in the gas, r²SCAN+rVV10 with zero-point terms was off by 0.18 eV on average (8%), and missed our mark on the changes between like reactions (0.28 eV off, or about 100% of their mean size). On those molecules ωB97M-V (7%) and CCSD(T) (5%) met our marks. The highest step of one atom's removal didn't predict the measured activation energies of eight whole etches of Si and SiO₂, and missed our mark. Three of those, all by halogens or their atoms, had a stage for which no path to a stable product was found, and the other five were off by 0.8 eV on average (about 80%). These checks, and any counts of repeated searches, are from calculations in our DFT code, another code. The quickest 26 of 28 steps that were searched afresh in both codes had the same sort of outcome, though in one a search found only a part of the path. Their r²SCAN+rVV10 barriers and other energies differed by a mean 0.018 eV (under 2%), and by at most 0.05 eV but for two reaction energies (0.13 and 0.28 eV), whose searches probably found different products. The other 2 weren't compared.", "In a random 44 steps with a whole barrier, a harder search from another seed moved that by a mean 0.04 eV (3%), and lowered no highest saddle by over 0.05 eV, but in two it found only a barrier 0.3 or 0.5 eV (5 or 48%) higher. Of eight with a partial or stray path, it lowered one by 1.05 eV (75% of those barriers' mean). Of 11 with no barrier, it gave a saddle in one. ", "Energies are electronic ones, extrapolated to no smearing, with no zero-point, thermal or entropy terms and no spin–orbit coupling. They hold for this slab and coverage, and the slab's size wasn't varied for this case.", "A lower adsorbed form may still lie nearby. ", "A surface that earlier steps prepared may not be in its lowest form. ", "An earlier step can leave the site far uphill, by up to 4 eV on diamond and SiC and about 1 eV on H-ended (110) faces of Si and Ge. The next step can relieve that strain, which may then be half or more of its reaction energy."], "reacting_bonds": {"mechanism_searched": "The reacting Ge atom gains OH, and the Ge atom from which it parts gains H. The proton goes by way of NH₃, which takes it and gives up one of its own.", "site_and_mechanism": "by a relay", "bonds_to_form": ["Ge49–O89", "N92–H90", "Ge55–H93"], "bonds_to_break": ["O89–H90", "N92–H93", "Ge49–Ge55"]}, "outcome": "One saddle was found on the path.", "values": [{"quantity": "barrier", "definition": "The energy of the saddle less that of the adsorbed complex. The path itself starts 0.15 eV above the latter, and no barrier between those two was calculated.", "eV": {"r²SCAN+rVV10": 1.65, "HSE06-D3(BJ)": 1.8, "rev-vdW-DF2": 1.58, "RPBE": 1.94, "ωB97M-V on a cluster": 1.84}, "agreement": "The slab's 3 methods with dispersion span 0.22 eV, or 13% of r²SCAN+rVV10's value.", "zero_point_term_to_add_eV": {"r²SCAN+rVV10": -0.15}}, {"quantity": "saddle's energy from the gas", "definition": "The energy of the saddle less that of the reactants apart. It's negative where the saddle lies below the gas's level.", "eV": {"r²SCAN+rVV10": 0.64, "HSE06-D3(BJ)": 0.87, "rev-vdW-DF2": 0.62, "RPBE": 1.57, "ωB97M-V on a cluster": 0.93}, "agreement": "The slab's 3 methods with dispersion agree on the sign, and span 0.25 eV, or 39% of r²SCAN+rVV10's value. RPBE, without dispersion, has the same sign as r²SCAN+rVV10.", "zero_point_term_to_add_eV": {"r²SCAN+rVV10": 0.03}}, {"quantity": "reverse barrier", "definition": "The energy of the saddle less that of the path's end.", "eV": {"r²SCAN+rVV10": 0.41, "HSE06-D3(BJ)": 0.51, "rev-vdW-DF2": 0.28, "RPBE": 0.4, "ωB97M-V on a cluster": 0.73}, "agreement": "The slab's 3 methods with dispersion span 0.23 eV, or 56% of r²SCAN+rVV10's value.", "zero_point_term_to_add_eV": {"r²SCAN+rVV10": -0.02}}, {"quantity": "adsorption energy", "definition": "The energy of the adsorbed complex less that of the reactants apart. It's negative where the gas binds, before it reacts. Only places near the reacting sites were searched.", "eV": {"r²SCAN+rVV10": -1.0, "HSE06-D3(BJ)": -0.93, "rev-vdW-DF2": -0.96, "RPBE": -0.37, "ωB97M-V on a cluster": -0.91}, "agreement": "The slab's 3 methods with dispersion agree on the sign, and span 0.07 eV, or 7% of r²SCAN+rVV10's value. RPBE, without dispersion, has the same sign as r²SCAN+rVV10.", "zero_point_term_to_add_eV": {"r²SCAN+rVV10": 0.18}}, {"quantity": "reaction energy", "definition": "The energy of the products apart less that of the reactants apart. It's negative where the step releases energy. The surface after was relaxed from this path's end, and may not be in its lowest form.", "eV": {"r²SCAN+rVV10": 0.44, "HSE06-D3(BJ)": 0.58, "rev-vdW-DF2": 0.53, "RPBE": 1.11, "ωB97M-V on a cluster": 0.4}, "agreement": "The slab's 3 methods with dispersion agree on the sign, and span 0.14 eV, or 32% of r²SCAN+rVV10's value. RPBE, without dispersion, has the same sign as r²SCAN+rVV10.", "zero_point_term_to_add_eV": {"r²SCAN+rVV10": 0.01}}, {"quantity": "reaction energy before anything leaves", "definition": "The energy of the path's end less that of the reactants apart.", "eV": {"r²SCAN+rVV10": 0.23, "HSE06-D3(BJ)": 0.37, "rev-vdW-DF2": 0.34, "RPBE": 1.16, "ωB97M-V on a cluster": 0.2}, "agreement": "The slab's 3 methods with dispersion agree on the sign, and span 0.14 eV, or 61% of r²SCAN+rVV10's value. RPBE, without dispersion, has the same sign as r²SCAN+rVV10.", "zero_point_term_to_add_eV": {"r²SCAN+rVV10": 0.06}}, {"quantity": "desorption energy of what leaves", "definition": "The energy of the products apart less that of the path's end. It includes the surface's relaxation afterwards, and no barrier to it was searched for.", "eV": {"r²SCAN+rVV10": 0.21, "HSE06-D3(BJ)": 0.21, "rev-vdW-DF2": 0.19, "RPBE": -0.05, "ωB97M-V on a cluster": 0.2}, "agreement": "The slab's 3 methods with dispersion agree on the sign, and span 0.02 eV, or 10% of r²SCAN+rVV10's value. RPBE, without dispersion, has the opposite sign to r²SCAN+rVV10.", "zero_point_term_to_add_eV": {"r²SCAN+rVV10": -0.04}}], "rate_constants": {"about": "log₁₀ of rates in s⁻¹ over one saddle at one site, by harmonic transition-state theory. Each takes its method's energies, and r²SCAN+rVV10's quantum vibrations of the atoms that the zero-point terms cover, with those under 50 cm⁻¹ raised to that. The spread is that of the methods with dispersion. It isn't the whole error, since tunnelling, other paths, anharmonic motion and the other atoms' entropy are left out. None is given where a barrier is too low for the theory, or from a molecule that the method binds by under 3kT. They haven't been checked against measurements, and aren't rates of growth or etching.", "tables": [{"of": "From the adsorbed complex over the saddle. The molecule can desorb instead, so this doesn't rank gases by how readily they react.", "rates": [{"celsius": 25, "log10_per_second": {"r²SCAN+rVV10": -13.3, "HSE06-D3(BJ)": -15.9, "rev-vdW-DF2": -12.2, "RPBE": -18.3, "ωB97M-V on a cluster": -16.6}, "spread_in_decades": 4.4}, {"celsius": 250, "log10_per_second": {"r²SCAN+rVV10": -2.4, "HSE06-D3(BJ)": -3.9, "rev-vdW-DF2": -1.8, "RPBE": -5.3, "ωB97M-V on a cluster": -4.3}, "spread_in_decades": 2.5}, {"celsius": 600, "log10_per_second": {"r²SCAN+rVV10": 3.4, "HSE06-D3(BJ)": 2.5, "rev-vdW-DF2": 3.8, "RPBE": null, "ωB97M-V on a cluster": 2.3}, "spread_in_decades": 1.5}]}, {"of": "Backwards from the path's end over the saddle. The molecule can desorb instead, so this doesn't rank gases by how readily they react.", "rates": [{"celsius": 25, "log10_per_second": {"r²SCAN+rVV10": 4.9, "HSE06-D3(BJ)": 3.3, "rev-vdW-DF2": 7.1, "RPBE": null, "ωB97M-V on a cluster": -0.5}, "spread_in_decades": 7.6}, {"celsius": 250, "log10_per_second": {"r²SCAN+rVV10": 7.5, "HSE06-D3(BJ)": 6.6, "rev-vdW-DF2": 8.8, "RPBE": null, "ωB97M-V on a cluster": 4.4}, "spread_in_decades": 4.4}]}]}, "notes": ["A separate search over sites and conformers found no product of this equation alone that lies more than 0.05 eV below this path's."], "states": {"about": "All of these are r²SCAN+rVV10's, unless a key names another method. An atom's number is its place in the cell, and a bonded neighbour is any atom within about 1.3 times the sum of the covalent radii, which at a saddle can be a mere contact. Energies count from the surface before the step, with any arriving gas far away. An imaginary wavenumber is from DFT's curvature along a direction that the optimiser's model gave, so its size is roughly a lower limit. Stiff vibrations are the harmonic ones above 1300 cm⁻¹, of the atoms around the reacting bonds alone. A slab's gap and edges are those of the whole thin slab at its k-points, surface states and underside included, so they aren't the material's own. Those points omit Γ, so they can overstate even the slab's gap, and serve only to compare states. Where a molecule has no bound empty level, its LUMO is a state of its box. The dipole is the whole cell's, and is positive where its positive end is on top. Bader's charges are left out where their basins were doubtful, and on a slab with covalent bonds between like atoms, where their signs can mislead. Hirshfeld's are on another scale, and are usually several times smaller. ", "in_order": [{"state": "the surface before the step", "is": "a minimum", "lengths_Å": {"Ge49–Ge55": 2.46}, "stiff_vibrations_per_cm": [2011, 2045, 3745, 3754], "bonded_neighbours_Å": {"Ge49": "O86 1.80, O84 1.81, Ge55 2.46, Ge45 2.50", "Ge55": "H78 1.54, Ge53 2.44, Ge38 2.45, Ge49 2.46"}, "hirshfeld_charges_e": {"Ge49": 0.3, "Ge55": 0.06}, "gap_eV": {"r²SCAN+rVV10": 2.02, "HSE06-D3(BJ)": 2.38}, "band_edges_from_the_vacuum_eV": {"r²SCAN+rVV10": {"highest_filled": -5.01, "lowest_empty": -2.98}, "HSE06-D3(BJ)": {"highest_filled": -5.19, "lowest_empty": -2.8}}, "dipole_e_Å": -0.05}, {"state": "the first arriving gas", "is": "a molecule of H₂O", "lengths_Å": {"O89–H90": 0.96}, "stiff_vibrations_per_cm": [1629, 3778, 3882], "bonded_neighbours_Å": {"O89": "H90 0.96, H91 0.96", "H90": "O89 0.96"}, "hirshfeld_charges_e": {"O89": -0.31, "H90": 0.15}, "homo_lumo_gap_eV": {"r²SCAN+rVV10": 7.19, "HSE06-D3(BJ)": 7.95}}, {"state": "the second arriving gas", "is": "a molecule of NH₃", "lengths_Å": {"N92–H93": 1.01}, "stiff_vibrations_per_cm": [1663, 1665, 3449, 3570, 3574], "bonded_neighbours_Å": {"N92": "H94 1.01, H93 1.01, H95 1.01", "H93": "N92 1.01"}, "hirshfeld_charges_e": {"N92": -0.3, "H93": 0.1}, "homo_lumo_gap_eV": {"r²SCAN+rVV10": 6.21, "HSE06-D3(BJ)": 6.75}}, {"state": "the adsorbed complex", "is": "a minimum off the path, the lowest that was found with the gas whole, which may lie at another site", "energy_eV": -1.0, "lengths_Å": {"N92–H90": 1.76, "O89–H90": 1.0, "N92–H93": 1.02, "O89–H85": 1.76, "H95–O86": 2.1}, "bonded_neighbours_Å": {"H85": "O84 0.99", "O86": "H88 0.97, Ge49 1.83", "O89": "H91 0.96, H90 1.00", "H90": "O89 1.00", "N92": "H94 1.01, H93 1.02, H95 1.02", "H93": "N92 1.02", "H95": "N92 1.02"}, "hirshfeld_charges_e": {"H85": 0.1, "O86": -0.28, "O89": -0.27, "H90": 0.09, "N92": -0.23, "H93": 0.11, "H95": 0.09}, "gap_eV": {"r²SCAN+rVV10": 2.06, "HSE06-D3(BJ)": 2.41}, "dipole_e_Å": 0.18}, {"state": "the path's start", "is": "a minimum", "energy_eV": -0.86, "lengths_Å": {"Ge49–O89": 3.12, "N92–H90": 1.86, "Ge55–H93": 4.07, "O89–H90": 0.99, "N92–H93": 1.01, "Ge49–Ge55": 2.45}}, {"state": "the saddle", "is": "a saddle", "energy_eV": 0.64, "lengths_Å": {"Ge49–O89": 1.83, "N92–H90": 1.03, "Ge55–H93": 1.76, "O89–H90": 1.87, "N92–H93": 1.39, "Ge49–Ge55": 3.91}, "angles_deg": {"H90–O89–Ge49": 108, "Ge55–Ge49–O89": 95, "O89–H90–N92": 160, "H93–N92–H90": 105, "N92–H93–Ge55": 171, "Ge49–Ge55–H93": 59}, "imaginary_wavenumber_per_cm": 748, "bonded_neighbours_Å": {"Ge49": "O84 1.79, O86 1.80, O89 1.83, Ge45 2.59", "Ge55": "H78 1.56, H93 1.76, Ge53 2.45, Ge38 2.45", "O89": "H91 0.97, Ge49 1.83", "H90": "N92 1.03", "N92": "H94 1.01, H95 1.01, H90 1.03", "H93": "Ge55 1.76"}, "hirshfeld_charges_e": {"Ge49": 0.43, "Ge55": 0.02, "O89": -0.27, "H90": 0.1, "N92": -0.15, "H93": 0.02}, "gap_eV": {"r²SCAN+rVV10": 1.53, "HSE06-D3(BJ)": 1.93}, "dipole_e_Å": 0.47}, {"state": "the path's end", "is": "a minimum", "energy_eV": 0.23, "lengths_Å": {"Ge49–O89": 1.81, "N92–H90": 1.02, "Ge55–H93": 1.52, "O89–H90": 2.22, "N92–H93": 2.94, "Ge49–Ge55": 3.74}, "bonded_neighbours_Å": {"Ge49": "O84 1.79, O86 1.80, O89 1.81, Ge45 2.56", "Ge55": "H93 1.52, H78 1.53, Ge53 2.42, Ge38 2.43", "O89": "H91 0.97, Ge49 1.81", "H90": "N92 1.02", "N92": "H95 1.01, H94 1.01, H90 1.02", "H93": "Ge55 1.52"}, "hirshfeld_charges_e": {"Ge49": 0.43, "Ge55": 0.12, "O89": -0.28, "H90": 0.07, "N92": -0.28, "H93": -0.06}, "gap_eV": {"r²SCAN+rVV10": 1.7, "HSE06-D3(BJ)": 2.09}, "dipole_e_Å": 0.15}, {"state": "the surface after the step", "is": "a minimum", "lengths_Å": {"Ge49–O89": 1.8, "Ge55–H93": 1.52, "Ge49–Ge55": 3.8}, "stiff_vibrations_per_cm": [2083, 2091, 2147, 3632, 3711, 3754], "bonded_neighbours_Å": {"Ge49": "O84 1.79, O86 1.80, O89 1.80, Ge45 2.54", "Ge55": "H93 1.52, H78 1.54, Ge53 2.43, Ge38 2.43", "O89": "H91 0.97, Ge49 1.80", "H93": "Ge55 1.52"}, "hirshfeld_charges_e": {"Ge49": 0.44, "Ge55": 0.12, "O89": -0.29, "H93": -0.06}, "gap_eV": {"r²SCAN+rVV10": 1.71, "HSE06-D3(BJ)": 2.1}, "band_edges_from_the_vacuum_eV": {"r²SCAN+rVV10": {"highest_filled": -4.91, "lowest_empty": -3.19}, "HSE06-D3(BJ)": {"highest_filled": -5.09, "lowest_empty": -3.0}}, "dipole_e_Å": 0.02}, {"state": "the leaving gas", "is": "a molecule of NH₃", "lengths_Å": {"N92–H90": 1.01}, "stiff_vibrations_per_cm": [1663, 1666, 3449, 3570, 3574], "bonded_neighbours_Å": {"H90": "N92 1.01", "N92": "H95 1.01, H94 1.01, H90 1.01"}, "hirshfeld_charges_e": {"H90": 0.1, "N92": -0.3}, "homo_lumo_gap_eV": {"r²SCAN+rVV10": 6.21, "HSE06-D3(BJ)": 6.75}}]}, "structures": {"about": "Positions in Å of the reacting groups and the atoms that hold them, with the vacuum along +z. The minima and saddles are r²SCAN+rVV10's. The slab is periodic in its plane, so two bonded atoms may be printed a cell apart.", "the path's start": "Ge38 4.03 4.22 13.22; Ge45 5.96 -0.09 13.20; Ge49 5.61 0.98 15.36; Ge53 2.02 1.47 15.24; Ge55 4.04 2.86 15.25; H78 4.05 3.80 16.46; O84 4.56 -0.20 16.20; O86 7.09 0.83 16.42; O89 5.07 1.46 18.39; H90 4.98 2.41 18.64; H91 5.98 1.37 18.09; N92 4.93 4.23 19.02; H93 3.99 4.61 18.93; H94 5.27 4.49 19.93; H95 5.50 4.72 18.34", "the saddle": "Ge38 3.97 4.23 13.29; Ge45 6.01 -0.15 13.45; Ge49 5.99 0.13 16.02; Ge53 1.98 1.52 15.24; Ge55 3.69 3.25 15.51; H78 2.68 4.33 16.00; O84 4.43 0.62 16.74; O86 6.06 -1.42 16.93; O89 7.23 1.03 17.03; H90 6.40 2.52 17.78; H91 7.52 0.39 17.70; N92 5.73 3.29 17.89; H93 4.92 3.24 16.77; H94 5.16 3.15 18.71; H95 6.22 4.18 17.96", "the path's end": "Ge38 3.98 4.28 13.22; Ge45 6.00 -0.14 13.44; Ge49 5.88 0.19 15.97; Ge53 1.90 1.48 15.23; Ge55 3.67 3.14 15.34; H78 3.22 4.21 16.35; O84 4.20 0.42 16.54; O86 6.09 -1.36 16.85; O89 6.92 1.24 17.01; H90 6.18 3.16 17.86; H91 7.01 0.77 17.85; N92 5.90 4.06 18.23; H93 5.02 2.63 15.82; H94 5.01 3.94 18.70; H95 6.58 4.30 18.95"}, "run_times": ["relaxations with the learned potential PET-MAD and D3(BJ), 2 runs (85 to 88 atoms): 67 to 360 s each on 8 vCPUs (AMD EPYC).", "search for the lowest product with the learned potential PET-MAD and D3(BJ), 3 runs (88 to 95 atoms): 299 to 420 s each on 16 vCPUs (AMD EPYC, Intel Xeon).", "search for the step's paths with the learned potential PET-MAD and D3(BJ) (95 atoms): 14,561 s on 16 vCPUs (AMD EPYC).", "starts for a second search with the learned potential PET-MAD and D3(BJ) (95 atoms): 377 s on 8 vCPUs (AMD EPYC).", "searches for saddles and their ends with a learned potential, and not DFT (95 atoms): 97 s on one shared H100.", "single points on a second search's paths with the learned potential PET-MAD and D3(BJ) (95 atoms): 109 s on 4 vCPUs (Intel Xeon).", "first guesses at the step's saddles with the learned potential PET-MAD and D3(BJ) (91 atoms): 473 s on 16 vCPUs (AMD EPYC).", "relaxations with a learned potential, and not DFT (91 atoms): 106 s on one shared H100.", "checks of the proposed structures with the learned potential PET-MAD and D3(BJ) (91 atoms): 21 s on 8 vCPUs (AMD EPYC).", "search for adsorbed complexes with the learned potential PET-MAD and D3(BJ), 2 runs (95 atoms): 1,073 to 1,375 s each on 16 vCPUs (AMD EPYC).", "single points of a molecule or a capped cluster in HSE06-D3(BJ), ωB97M-V, r²SCAN+rVV10, in a triple-zeta basis, in PySCF, 5 runs (19 to 26 atoms): 142 to 305 s each on 16 vCPUs (AMD EPYC).", "single points of a molecule or a capped cluster in HSE06-D3(BJ), ωB97M-V, r²SCAN+rVV10, in a triple-zeta basis, in PySCF, 3 runs (3 to 4 atoms): 9 to 16 s each on 8 vCPUs (AMD EPYC, Intel Xeon)."]}